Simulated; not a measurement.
{"film": "amorphous InGaZnO₄ (cooled at 270 K/ps)", "defect": "one added H", "method": "Plane-wave PAW DFT in VASP 6.6.1, with the potentials In_d, Ga_d_GW, Zn, O and H, at 450 eV, in a periodic amorphous cell of about 72 metal atoms, made self-consistent at the one k-point (¼, ¼, ¼). Each run begins with a rough one in PBEsol, which in a charged cell gives a BRMIX warning, as it starts from neutral atoms. Every run is a single point at a structure that r²SCAN relaxed in our DFT code, in a cell that a learned potential had quenched. A defect's structure is a minimum from a search about one site. It needn't be the lowest there, nor its charge the stable one. The cell has one defect for about 100 O, and a uniform background cancels any charge. Its O are matched to the perfect film's by the least movement, which also names any vacant site, and a distance from the defect is from the nearest of that site and its H. r²SCAN and LAK are meta-GGAs, and HSE06 is a screened hybrid. A quadrupole coupling, as NMR sees it, is C_Q = eQV_zz/h, where V_zz is the largest principal value in size of the electric field gradient at the nucleus, with the atoms at rest and no spin. η is that tensor's asymmetry, from 0 to 1, and near 1 the sign of C_Q means little. Q is 2.85783 for ²H, −25.58 for ¹⁷O, 772 for ¹¹⁵In, 107 for ⁷¹Ga and 122 for ⁶⁷Zn, in mb (Pyykkö, Mol. Phys. 116, 1328, 2018), the last good to 8%. The cores are frozen, so their polarisation is left out. The atoms described are any H, any hydroxyl's O, the nearest metal to any H on metal and, where electrons are trapped, the nearby metal or pair of metals whose spheres gain most s electrons in r²SCAN. Beside an H, those must also match the metals that hold the electrons in our DFT code. If that leaves no O or no metal, the most changed one is added, which is that within 4 Å whose 1s level the defect moves most, up or down. In, Ga and Zn count as bonded to O within 2.65, 2.35 and 2.5 Å, and to H within 2.45, 2.2 and 2.25, and H to O within 1.3.", "film's_making": "The film is modelled by 8 cubic, periodic and stoichiometric cells of 168 atoms, with no surface and no hydrogen of their own. A learned potential cooled each from a melt, at 270 K/ps from 1,900 to 700 K, at no pressure. r²SCAN relaxed the cells to zero pressure, though a cube keeps a shear stress of about 1 GPa, and aged them: it put a vacancy (neutral, and +2) or a proton at each O, or a hydride beside each metal atom, relaxed, undid that and relaxed again, and kept any form that was over 0.04 eV lower with no O–O or metal–metal bond. A wider search can still find lower ones. A sputtered or ALD film isn't made so, and its structure may differ.", "known_errors": "Against PySCF's r²SCAN with all electrons in 11 small molecules, the gradients at In, Ga and Zn were on average 10 to 12% too small with the usual potentials, and 2 to 4% with semicore ones, which free the next s and p shells. With either they were about 4% too small at O, and 3% too large at H. In four cells of amorphous InGaZnO₄, semicore potentials raised In's by 10%, Ga's by 9% and Zn's by 4%. No value here is corrected for that. In five defects' cells with the usual potentials, a cutoff of 600 eV or four k-points moved an element's in r²SCAN by under 1% on average. No larger cell was tried, and no second code has repeated a film.", "lab_check": "Against seven measured couplings of Zn, Ga and O in crystalline oxides and hydroxides, r²SCAN's median miss was 20%, which misses our bar of 15%, LAK's 20% and HSE06's 18%. r²SCAN's were 20 to 26% too small at three Ga, 43% at the one Zn, and up to 17% too large at three O. With semicore potentials, which we tried afterwards, its median miss was 18%. We found none at In or H, or in a film.", "series": "Quadrupole couplings: added H atoms in amorphous InGaZnO₄ (cooled at 270 K/ps)", "cell": {"name": "cell 8, site 125", "atoms_with_no_defect": "In24 Ga24 Zn24 O96", "side_Å": 12.96, "film's_density_g/cm³": 5.75}, "charge": "−1", "hydrogen_is": "a hydroxyl", "atoms_within_4_Å_of_the_defect_or_described_below,_by_their_numbers_in_this_cell,_xyz_in_Å": "H 168: 0.00 0.00 0.00; O 164: 0.32 -0.03 -0.93; O 165: -1.53 0.69 0.69; Ga 30: 1.99 0.81 -0.71; Ga 45: -1.63 1.16 -1.08; O 134: 2.10 0.34 1.06; Zn 68: -1.89 -1.11 1.09; Zn 70: -0.32 -1.86 -1.70; O 125: -1.46 -2.44 -0.22; O 84: -1.86 -0.32 -2.25; O 148: -0.59 -0.60 2.97; In 7: 1.46 -1.29 2.50; Zn 64: -1.32 1.27 2.60; O 160: -0.79 2.79 -1.65; In 20: 0.49 -3.27 0.73; O 138: 3.18 -0.26 -1.61; O 77: 2.25 2.48 -1.29; Zn 54: -0.58 -0.17 -3.86; O 109: 2.83 -2.54 0.92; O 95: 1.04 0.74 -3.71; O 72: 0.53 -1.84 -3.43", "about_this_form": ["Its H is bonded as at charge +1, and metals nearby trap the two further electrons. Except in Ga-rich films with no In, such forms nearly always lie over their site's form at +1 in HSE06, even with the Fermi level at the conduction edge.", "The film doesn't go back once this defect is undone, so its changes include a lasting rearrangement."], "nuclei": [{"nucleus": "²H of atom 168", "is": "a hydroxyl's H", "neighbours_(and_how_many_O_each_metal_has)": "nearest O at 0.980 and 1.81 Å; its O has Ga at 1.87 Å (4 O), Zn at 2.09 Å (5 O), Ga at 2.29 Å (5 O)", "C_Q_MHz": {"r²SCAN": 0.244, "LAK": 0.243, "HSE06": 0.247}, "η": {"r²SCAN": 0.07, "LAK": 0.07, "HSE06": 0.07}}, {"nucleus": "¹⁷O of atom 164", "is": "a hydroxyl's O", "neighbours_(and_how_many_O_each_metal_has)": "Ga at 1.87 Å (4 O), Zn at 2.09 Å (5 O), Ga at 2.29 Å (5 O); H at 0.980 Å", "from_the_defect_Å": 0.98, "in_the_perfect_film": "Ga at 1.81 Å (4 O), Ga at 1.94 Å (5 O), Zn at 1.97 Å (5 O)", "moved_from_there_Å": 0.34, "in_the_perfect_film_in_r²SCAN": {"C_Q_MHz": 5.07, "η": 0.14}, "C_Q_MHz": {"r²SCAN": -4.73, "LAK": -5.07, "HSE06": -4.74}, "η": {"r²SCAN": 0.79, "LAK": 0.69, "HSE06": 0.82}}, {"nucleus": "¹¹⁵In of atom 20", "is": "a metal with a share of the trapped electrons", "neighbours": "O at 2.04, 2.14, 2.32 and 2.46 Å; nearest metal In at 2.84 Å", "from_the_defect_Å": 3.39, "in_the_perfect_film": "O at 2.06, 2.07, 2.16, 2.17, 2.50 and 2.52 Å; nearest metal Zn at 3.00 Å", "moved_from_there_Å": 2.25, "s_electrons_gained_in_r²SCAN": 0.17, "in_the_perfect_film_in_r²SCAN": {"C_Q_MHz": 220, "η": 0.58}, "C_Q_MHz": {"r²SCAN": -330, "LAK": -344, "HSE06": -352}, "η": {"r²SCAN": 0.82, "LAK": 0.78, "HSE06": 0.8}}, {"nucleus": "¹¹⁵In of atom 7", "is": "a metal with a share of the trapped electrons", "neighbours": "O at 2.09, 2.22, 2.27, 2.39 and 2.43 Å; nearest metal In at 2.84 Å", "from_the_defect_Å": 3.17, "in_the_perfect_film": "O at 2.07, 2.10, 2.12, 2.23 and 2.31 Å; nearest metal Ga at 3.02 Å", "moved_from_there_Å": 0.25, "s_electrons_gained_in_r²SCAN": 0.08, "in_the_perfect_film_in_r²SCAN": {"C_Q_MHz": 190, "η": 0.48}, "C_Q_MHz": {"r²SCAN": -338, "LAK": -344, "HSE06": -360}, "η": {"r²SCAN": 0.44, "LAK": 0.42, "HSE06": 0.43}}], "other_atoms_within_4_Å": {"columns": "the atom (and its neighbours), its distance from the defect in Å, C_Q in MHz in the perfect film in r²SCAN, the same here in r²SCAN, LAK and HSE06, and η here in r²SCAN", "rows": ["O 165 (GaZn2) 1.82 3.32 4.99 4.73 5.11 0.38", "Ga 30 (4 O) 2.26 -13.2 -17.3 -17.4 -18.0 0.97", "Ga 45 (5 O) 2.28 13.6 -13.5 -13.6 -14.0 0.88", "O 134 (InGa2, was InGa2Zn) 2.37 3.43 3.63 3.33 3.84 0.79", "Zn 68 (4 O) 2.45 -29.2 42.4 43.1 42.8 0.42", "Zn 70 (5 O) 2.54 19.9 30.0 30.7 -31.1 0.99", "O 125 (InZn3) 2.86 3.57 2.72 2.53 2.81 0.38", "O 84 (Ga2Zn2) 2.94 -3.29 -3.50 -3.35 -3.67 0.85", "O 148 (InGaZn2) 3.09 -3.14 3.42 -3.29 3.54 0.96", "Zn 64 (4 O) 3.18 -33.2 -20.9 -21.0 -21.7 0.58", "O 160 (InGa2) 3.34 5.51 5.40 4.93 5.68 0.30", "O 138 (InGaZn2) 3.57 1.81 1.59 1.43 1.77 0.83", "O 77 (InGaZn) 3.59 4.32 3.98 3.73 4.13 0.86", "Zn 54 (4 O) 3.91 -25.7 -30.1 -30.4 -31.9 0.24", "O 109 (In2GaZn, was InGaZn) 3.91 6.08 2.84 2.62 2.91 0.84", "O 95 (In2Zn) 3.92 -3.54 -3.38 -3.32 -3.41 0.53", "O 72 (InZn3) 3.93 2.59 2.64 2.53 2.70 0.47"]}, "run_times": ["r²SCAN ground state, with core levels and field gradients, in VASP, 2 runs (168 to 169 atoms): 754 to 765 s each on 16 vCPUs (AMD EPYC, Intel Xeon).", "LAK ground state, with core levels and field gradients, in VASP (169 atoms): 1,145 s on 16 vCPUs (AMD EPYC).", "HSE06 ground state, with core levels and field gradients, in VASP (169 atoms): 2,799 s on 16 vCPUs (Intel Xeon)."]}